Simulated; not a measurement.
{"formula": "PbTe", "space_group": "Fm-3m", "property": "sound speeds, the Debye temperature, and rough estimates of the thermal conductivity", "method": {"name": "Christoffel's equation for sound, starting from the crystal as relaxed in r²SCAN", "program": "VASP 6.6.1", "run_in": "r²SCAN", "by_quantity": ["Debye temperature, longitudinal speed of sound, transverse speed of sound: r²SCAN, from the elastic constants"], "in_general": "The elastic constants, from strained cells in the ground state's own method, give the speeds and the Debye temperature. Cahill's model gives the conductivity of a glass, and Slack's formula a rough one for the crystal, with no scattering calculated and the anharmonicity guessed from Poisson's ratio. In our test on 51 measured crystals, with r²SCAN's elastic constants, Slack's was typically off by a factor of 2.6, either way. The ground state's own program gives the stresses. Our own scripts fit the elastic constants to them, and apply the published formulas."}, "values": {"longitudinal_sound_speed_of_a_polycrystal_in_km/s": 3.11, "shear_sound_speed_of_a_polycrystal_in_km/s": 1.82, "Debye_mean_of_the_sound_speeds_in_km/s": 1.93, "highest_sound_speed_in_any_direction_in_km/s": 3.79, "lowest_sound_speed_in_any_direction_in_km/s": 1.39, "acoustic_impedance_of_a_polycrystal_in_MRayl": 24.8, "Debye_temperature_from_the_elastic_constants_in_K": 176, "least_lattice_thermal_conductivity_at_300_K_by_Cahill's_model_in_W/(m_K)": 0.34, "lattice_thermal_conductivity_at_300_K_by_Slack's_formula_in_W/(m_K)": 9.4}, "structure": {"cell": {"a": 6.538}, "sites": [["Pb", "4a", 0, 0, 0], ["Te", "4b", 0.5, 0.5, 0.5]], "relaxed_in": "r²SCAN", "starting_structure": "a measured one from the Crystallography Open Database"}, "notes_on_the_results": {"notes": ["Sound, from the elastic constants by VASP's r²SCAN: in a polycrystal 3.11 km/s lengthwise and 1.82 in shear, from a bulk modulus of 42.0 GPa, a shear modulus of 26.2 GPa and a density of 7.96 g/cm³. Its acoustic impedance is 24.8 MRayl.", "The three waves' speeds in km/s are 3.79, 1.39 and 1.39 along a. Over all directions they range from 1.39 to 3.79.", "Debye temperature: 176 K, from a mean speed of 1.93 km/s, which is over the single crystal's directions and weights the slowest waves most.", "Cahill's model gives 0.34 W/(m K) at 300 K for the conductivity that its lattice would have as a glass, which is roughly the least that it could have.", "Slack's formula gives 9.4 W/(m K) at 300 K, for 2 atoms in the primitive cell and a Grüneisen parameter of 1.46, which is only guessed from Poisson's ratio, 0.24. No scattering of phonons was calculated."]}, "run_times": {"this_calculation": ["The learned potential PET-OMat, finite-difference Hessian to precondition DFT's relaxation, 2 runs (2 atoms): 1 s each on 4 vCPUs (Intel Xeon).", "VASP, r²SCAN relaxation in a fixed cell for the elastic constants, 2 runs (2 atoms, 7×7×7 k-mesh, 1 step): 26 to 27 s each on 4 vCPUs (AMD EPYC).", "Together these used 3.7 vCPU-minutes."]}}